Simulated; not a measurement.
{"formula": "CsVIO6", "space_group": "P312", "property": "effective masses", "method": {"name": "r²SCAN without spin–orbit coupling or phonons, as the bare bands' conductivity masses, averaged over each edge's carriers at 300 K", "program": "The DFT code and BoltzTraP2 26.3.1"}, "notes": ["A carrier's mass is the harmonic mean over directions.", "The distance to the next band is the least at one k-point, among the states within 0.1 eV of the edge.", "The masses are averaged over magnetic domains.", "The moments are held in their order, which a real crystal may have lost at 300 K. Another order, even of nearly the same energy, can halve or double a heavy mass.", "Values are capped at 50 mₑ. A heavier mass is only rough, and the interpolation's noise can make it far too light.", "The remaining notes are on the crystal's structure and ground state.", "r²SCAN can choose the wrong magnetic order, or give one to a crystal that really has none."], "caution": "Some of these results are doubtful; see the notes after them.", "values": {"electron_mass_mₑ": 6.4, "electron_masses_by_direction_mₑ": {"in the ab plane": 4.3, "along c": "over 50"}, "electron_density_of_states_mass_mₑ": 9.4, "effective_density_of_conduction_states_at_300_K_per_cm3": 7.3e+20, "distance_to_the_next_conduction_band_of_its_spin_eV": 0.12, "hole_mass_mₑ": 4.4, "hole_masses_by_direction_mₑ": {"in the ab plane": 2.9, "along c": "over 50"}, "hole_density_of_states_mass_mₑ": 7.8, "effective_density_of_valence_states_at_300_K_per_cm3": 5.5e+20, "distance_to_the_next_valence_band_of_its_spin_eV": 1.9}, "structure": {"cell": {"a": 5.156, "c": 6.744}, "sites": [["Cs", "1a", 0, 0, 0], ["V", "1d", "1/3", "2/3", 0.5], ["I", "1f", "2/3", "1/3", 0.5], ["O", "6l", 0.4031, 0.0031, 0.6619]], "relaxed_in": "r²SCAN", "starting_structure": "a calculated one from the Alexandria database"}, "ground_state": {"method": "r²SCAN", "program": "dft", "energy_above_hull_meV_per_atom": 100, "magnetic_order": "antiferromagnetic", "kind_of_order_is_decided_in_this_method": false}, "notes_on_the_results": {"notes": ["Electrons: 4.28 mₑ in the ab plane and 560 along c, with a harmonic mean of 6.40. Their density-of-states mass, with all bands and valleys, is 9.43 mₑ. At the edge's own wavevector, the next band of its spin lies 0.27 eV higher. Among the states within 0.1 eV of the edge, that vertical distance falls to about 0.12 eV.", "Holes: 2.93 mₑ in the ab plane and 4200 along c, with a harmonic mean of 4.40. Their density-of-states mass, with all bands and valleys, is 7.82 mₑ. At the edge's own wavevector, the next band of its spin lies 2.00 eV lower. Among the states within 0.1 eV of the edge, that vertical distance falls to about 1.90 eV.", "The gap of these bands, 0.98 eV, is well under HSE06's, 2.95, but HSE06 can overstate the gaps of such compounds, so either may be the nearer.", "The magnetic cell is twice as large as the crystal's primitive cell. That folds the bands, so the next band can be the same one, brought from another wavevector.", "The remaining notes are on the crystal's structure and ground state.", "The magnetic order is undecided, since the states that were compared may fill their orbitals differently.", "Without a U, the gap in r²SCAN of a compound with moments on an open d shell can be several times too narrow."], "on_the_method": {"known_error": "We have no test on magnets or on bands as narrow as its electrons' and holes', whose masses depend strongly on the functional, and whose real carriers often hop as small polarons."}}, "run_times": {"this_property": ["r²SCAN single point with band energies, 5 runs (18 atoms, 135 k-points, spin-polarised): from 20 s (bands at 1 k-point) to 3.2 min (bands at 320 k-points) on 16 vCPUs (Intel Xeon), summing to 8.1 min.", "BoltzTraP2, band interpolation and Boltzmann transport (18 atoms, 8 bands, 316 irreducible k-points): 4 s on 4 vCPUs (AMD EPYC).", "Together these used 2.2 vCPU-hours."]}}